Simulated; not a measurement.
{"formula": "KRuHCl6", "space_group": "P-1", "property": "band gap", "method": {"name": "HSE06, without phonons or spin–orbit coupling", "program": "dft", "known_error": "In our one test on a magnet of a 4d or 5d metal HSE06's gap was about 2 eV wider than the measured one, and in 44 magnetic insulators of 3d metals it missed by 0.7 eV on average."}, "notes": ["Whether the gap is direct is judged in the zone of the magnetic cell, which is twice as large as the crystal's primitive cell and folds its bands.", "The remaining notes are on the crystal's structure and ground state.", "r²SCAN+rVV10 can choose the wrong magnetic order, or give one to a crystal that really has none."], "caution": "The crystal's structure or ground state is in some doubt; see the notes after the results.", "structure": {"cell": {"a": 5.946, "b": 5.917, "c": 6.153, "alpha": 102.38, "beta": 103.96, "gamma": 94.43}, "sites": [["K", "1a", 0, 0, 0], ["Ru", "1h", 0.5, 0.5, 0.5], ["H", "1g", 0, 0.5, 0.5], ["Cl", "2i", 0.1568, 0.3077, 0.5474], ["Cl", "2i", 0.2809, 0.5684, 0.163], ["Cl", "2i", 0.4365, 0.8513, 0.7158]], "relaxed_in": "r²SCAN+rVV10", "starting_structure": "a calculated one from the Alexandria database"}, "values": {"band_gap_eV": 1.64, "gap_type": "indirect", "least_direct_gap_eV": 1.71}, "ground_state": {"method": "r²SCAN+rVV10", "program": "dft", "energy_above_hull_meV_per_atom": 44, "band_gap_eV": 0.42, "magnetic_order": "antiferromagnetic"}, "notes_on_the_results": {"notes": ["The remaining notes are on the crystal's structure and ground state.", "The ground state leaves out spin–orbit coupling, which is strong on Ru, and can change or remove the moments, and with them the order and any gap."]}, "run_times": {"this_property": ["HSE06 single point with band energies (18 atoms, 18 k-points, bands at 8 k-points, spin-polarised): 58 s on 16 vCPUs (Intel Xeon)."]}}